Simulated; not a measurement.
{"formula": "CaCu2SnS4", "space_group": "I-42m", "property": "piezoelectric response", "method": {"name": "r²SCAN, from the Berry phases and stresses of strained cells, the Born charges and the vibrations at Γ, at 0 K", "program": "dft", "known_error": "In our tests of r²SCAN on three crystals like wurtzite, d₃₃ was 2 to 20% from the measured one, and a soft crystal's coefficients, or those whose electrons' and atoms' parts largely cancel, can be much further off."}, "notes": ["The coefficients are the independent ones of one domain, in Voigt's notation, with x along a and y in the plane of a and b. e is for a held strain, and d for a free crystal. Both change sign in the inverted crystal.", "The values leave out spin–orbit coupling.", "The remaining notes are on the crystal's structure and ground state.", "r²SCAN puts Cu's and Ag's filled d levels too high, so such a compound's gap is typically 0.6 to 1.1 eV too narrow, and can close."], "values": {"largest_longitudinal_e_C_per_m2": 0.43, "largest_longitudinal_d_pC_per_N": 11.1, "largest_shear_d_pC_per_N": 20.8, "size_of_hydrostatic_d_pC_per_N": 0.0, "largest_longitudinal_g_mV_m_per_N": 118, "largest_thickness_coupling_k2_percent": 2.3, "largest_shear_thickness_coupling_k2_percent": 8.5, "largest_clamped_film_e31f_C_per_m2": 0.48, "largest_harvesting_figure_GPa": 2.5, "e_C_per_m2": {"e14": -0.39, "e36": -0.35}, "d_pC_per_N": {"d14": -20.8, "d36": -16.3}, "elastic_constants_GPa": {"C11": 86.2, "C12": 62.9, "C13": 56.4, "C33": 62.2, "C44": 18.6, "C66": 21.5}}, "structure": {"cell": {"a": 5.885, "c": 10.251}, "sites": [["Ca", "2a", 0, 0, 0], ["Cu", "4d", 0, 0.5, 0.25], ["Sn", "2b", 0, 0, 0.5], ["S", "8i", 0.2279, 0.2279, 0.3539]], "relaxed_in": "r²SCAN", "starting_structure": "a calculated one from the Alexandria database"}, "ground_state": {"method": "r²SCAN", "program": "dft", "energy_above_hull_meV_per_atom": 93, "magnetic_order": "none"}, "notes_on_the_results": {"notes": ["The longitudinal e is largest in size along (x, y, z) = (0.58, 0.58, 0.58), at −0.43 C/m². Of that, +0.57 comes from the electrons with the atoms held, and −1.00 from the atoms' shifts.", "A plate's most nearly longitudinal thickness vibration has a coupling k² of up to 2.3%, with the plate's normal along (x, y, z) = (0.56, 0.56, 0.62). Along it, the static permittivity with the cell held is 9.8, and the stiffness against stretching is 90 GPa. A shear thickness vibration's k² is up to 8.5%, with the normal along the lattice's [110]. Its motion is along (x, y, z) = (0.00, 0.00, 1.00), with an e of 0.39 C/m² in size and a stiffness at zero field of 18.6 GPa. The static permittivity along that normal is 9.8.", "In a film that its substrate holds in the plane, the transverse coefficient e₃₁,f, which is the charge on its faces for a stretch in the plane, is up to 0.48 C/m² in size, with the film's normal along (x, y, z) = (0.57, 0.57, 0.60). With that normal, e₃₁,f is +0.48 C/m² for a stretch along (x, y, z) = (0.71, −0.71, 0.00), against +0.45 for one across that. Of the +0.48, −0.63 comes from the electrons with the atoms held, and +1.11 from the atoms' shifts. The harvesting figure e₃₁,f²/ε is up to 2.5 GPa, with the normal along (x, y, z) = (0.57, 0.57, 0.60), where the film's relative permittivity is 10.1.", "In size, the largest longitudinal d is 11.1 pC/N, along (x, y, z) = (0.58, 0.58, 0.58). The largest voltage coefficient g of a plate with electrodes on its faces, which is d over the free crystal's permittivity, both along its normal, is 118 mV m/N, along (x, y, z) = (0.58, 0.58, 0.58). The largest shear coefficient of any cut is 20.8 pC/N in size, with the field along a, and the shear in the plane normal to the field. The crystal isn't polar, so an equal pressure on all sides gives no polarisation."]}, "run_times": {"this_property": ["r²SCAN DFPT Γ-point phonons, permittivity and Born charges with their ground state (8 atoms, 147 k-points, 7×7×7 k-mesh for the density and further k-points of its own for the field's response): 79 s on 16 vCPUs (Intel Xeon).", "r²SCAN single point with Berry-phase polarisation, 3 runs (8 atoms, 8×8×8 k-mesh): 20 to 60 s each on 4 vCPUs (Intel Xeon), summing to 1.8 min.", "r²SCAN single point with Berry-phase polarisation, 2 runs (8 atoms, 8×8×8 k-mesh): 12 to 19 s each on 16 vCPUs (Intel Xeon).", "Together these used 37 vCPU-minutes."]}}